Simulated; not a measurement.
{"formula": "CsLiBeH4", "space_group": "P2_1/m", "property": "band gap", "method": {"name": "HSE06, without phonons or spin–orbit coupling, but for the values that name the coupling", "program": "dft", "known_error": "In our tests on crystals other than halides to which it gave 4 to 6 eV, HSE06 missed 14 measured band gaps by 0.4 eV on average, nearly always too narrow, and 28 edges of absorption by as much, either way."}, "notes": ["HSE06's band edges were sought on its k-mesh, at points where the ground state's bands lie at or near their edges, and where its own levels pointed to a narrower gap. So a place that symmetry doesn't fix is usually taken from those bands, and is only rough.", "Coordinates of k are in the reciprocal axes of the conventional cell."], "values": {"band_gap_eV": 5.24, "gap_type": "indirect", "valence_top_at": "zone-boundary point k = (0, 0, 0.5)", "conduction_bottom_at": "near k = (0.33, 0.3, 0.05)", "least_direct_gap_eV": 5.49, "least_direct_gap_at": "zone-boundary point k = (0.5, 0, −0.5)", "band_gap_with_spin_orbit_eV": 5.24}, "structure": {"cell": {"a": 4.71, "b": 5.005, "c": 9.115, "beta": 92.16}, "sites": [["Cs", "2e", 0.2166, 0.25, 0.3185], ["Li", "2e", 0.6557, 0.25, 0.9827], ["Be", "2e", 0.2215, 0.25, 0.8151], ["H", "2e", 0.2418, 0.25, 0.6564], ["H", "2e", 0.929, 0.25, 0.8507], ["H", "4f", 0.3665, 0.0205, 0.8767]], "relaxed_in": "r²SCAN", "starting_structure": "a calculated one from the Alexandria database"}, "ground_state": {"method": "r²SCAN", "program": "dft", "energy_above_hull_meV_per_atom": 3, "band_gap_eV": 4.62, "magnetic_order": "none"}, "notes_on_the_results": {"notes": ["Spin–orbit coupling doesn't change the gap in r²SCAN on this structure, and so is taken not to change HSE06's."]}, "run_times": {"this_property": ["HSE06 single point with band energies (14 atoms, 24 k-points, bands at 6 k-points): 7 s on 16 vCPUs (Intel Xeon).", "r²SCAN+SOC single point with band energies (14 atoms, 48 k-points, with a search for the band edges over many further k-points): 8 s on 16 vCPUs (Intel Xeon).", "Together these used 4.0 vCPU-minutes.", "Of these, the runs added for a study of the band edges with spin–orbit coupling (methods run: r²SCAN+SOC) used 2.1 vCPU-minutes.", "A calculation may also rest on runs that weren't added for it."]}}